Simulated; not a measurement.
{"molecule": "W(CO)(NH3)", "what": "How ammine(carbonyl)tungsten ionises, takes up an electron and breaks into ions, in the gas", "formula": "CH3NOW", "ligands": {"CO": "carbonyl", "NH3": "ammine"}, "about": "Each species is calculated as one molecule in vacuum, in its lowest form found. Molecules are chosen to fill series, and some have never been made.", "series": ["The ions of M(CO)(NH3), in the gas", "The ions of W(CO)L (L neutral), in the gas", "The ions of W(CO)ₙ(NH3), in the gas", "Ions by the loss of CO from M(CO)(NH3), in the gas", "Ions by the loss of CO from W(CO)L (L neutral), in the gas", "Ions by the loss of CO from W(CO)ₙ(NH3), in the gas", "Ions by the loss of NH3 from M(CO)(NH3), in the gas", "Ions by the loss of L from W(CO)L (L neutral), in the gas", "Ions by the loss of NH3 from W(CO)ₙ(NH3), in the gas"], "method": {"program": "PySCF 2.15.1, with density fitting. Our own code converges most of its orbitals, by direct minimisation, moves the atoms, and does some of its sums in a faster order.", "structures": "Relaxed in ωB97X-D3(BJ) and def2-TZVP (def2-SVP on C and H past 12 atoms), with core potentials beyond Kr, and with diffuse s and p functions for an anion. Differences of its forces gave the harmonic vibrations. Hirshfeld's charges and spins rest on spherical, spin-restricted Hartree–Fock atoms in their ground configurations, with fractional fillings.", "search": "A neutral's shapes, conformers and spins were searched with the learned potential OrbMol-v2, and then with DFT. Each ion was relaxed in its likely spins, first in def2-SVP, from the neutral's structure, from forms that the potential proposed and, with up to 8 atoms, from stretched and bent ones. It's the lowest form that any start reached, even if its bonds changed. Other isomers weren't searched for, and may lie lower.", "energies": "Differences of single points on those structures, with all electrons and scalar relativity (X2C), in x2c-TZVPPall with diffuse s, p and d functions (on H, x2c-TZVPall with a diffuse s). Each electronic state is the lowest found in ωB97X-D3(BJ), and the other methods start from it. Open shells are unrestricted, and so is a singlet where that was found to lower it. The main method is ωB97M-V, whose VV10 term is added after convergence, and B2GP-PLYP is a double hybrid. Each species has the spin that is lowest in ωB97M-V, unless all three other functionals put another lower. PBE0, and r²SCAN more so, tend to spread a hole or an extra electron too widely, which makes such ions too stable. An anion counts only if it holds its electron, in ωB97M-V and at its own structure, since the energy of one that doesn't depends on the basis.", "CCSD(T)": "On BHandHLYP's determinant of the same state, in x2c-QZVPPall with diffuse s to f functions (on H, x2c-TZVPPall with diffuse s and p). The empty orbitals are cut to the natural ones with fillings over about 10⁻⁴, and MP2 adds the rest. The valence is correlated, with the outer core of groups 1 to 12 and the filled d shell of groups 13 and 14. It isn't extrapolated to a complete basis.", "shared_terms": "Every method's value includes the same spin–orbit shift, from two-component X2C with Boettger's screening, in a split-valence basis, with 30% exact and 70% non-collinear Slater exchange, whose spin part is scaled where a transition metal's spin would otherwise change. In tests that scaling itself lowered a state by up to 0.14 eV (2% of an ionisation energy), and which states had it isn't recorded. The shift can also miss much of a degenerate level's lowering, which matters most in small radicals of heavy metals. Adiabatic values and thresholds are for 0 K, with the same unscaled zero-point energies. Vertical ones have none. An affinity is positive where the anion lies below the neutral.", "neutrals_whose_search_was_refined_in_PBE0-D3(BJ)_in_dft": ["CO", "NH3"]}, "checks_against_measurements": ["On 24 measured vertical ionisation energies of transition metals' compounds (d⁰ and d¹⁰ halides and oxides, metallocenes and two carbonyls), ωB97M-V is off by a mean of 0.22 eV (2.3%), which passes the limit of 5% that was set beforehand, as do its trends. It had no case like this one, so this counts as unchecked.", "On 23 measured adiabatic ionisation energies of transition metals' compounds (small oxides, carbonyls, Cp compounds and three monofluorides), ωB97M-V is off by a mean of 0.22 eV (2.9%), which passes the limit of 5% that was set beforehand, as do its trends. It had no case like this one, so this counts as unchecked.", "On 36 measured adiabatic electron affinities of transition metals' compounds (mostly oxides and carbonyls, with only two halides), ωB97M-V is off by a mean of 0.20 eV (9.8%), which passes the limit of 12% that was set beforehand, as do its trends. It had no case like this one, so this counts as unchecked.", "On 14 measured vertical detachment energies (two thirds of them of metal halides' closed-shell anions), ωB97M-V is off by a mean of 0.13 eV (2.7%), but that is too few to judge. It gave no value for 1 more. Its mean signed error is -2.0%, and its largest is 0.22 eV. Its differences between related molecules are 17% off, and 5 of the 5 that are clearly not zero have the right sign. The other methods' mean errors are PBE0-D3(BJ) 11.1% on 14, r²SCAN-D4 15.0% on 14, B2GP-PLYP-D3(BJ) 5.4% on 14, CCSD(T) 1.2% on 14.", "On 16 measured thresholds of dissociative ionisation (of halomethanes, three hydrides and three carbonyls), ωB97M-V is off by a mean of 0.25 eV (2.1%), which passes the limit of 3% that was set beforehand, as do its trends. It had no case like this one, so this counts as unchecked.", "Vertical affinities and the other thresholds have no check of their own."], "check_of_the_search": "120 of these molecules, of up to 25 atoms, were drawn at random and calculated again from other starts, with twice the search. Of 63 main-group ones, 59 kept their ionisation energies and adiabatic affinity within 0.05 eV (about 0.5% of an ionisation energy), and in 1 a value changed by over 0.2 eV or only one search found the ion. Of 57 with a transition metal, 54 kept their ionisation energies and adiabatic affinity within 0.05 eV (about 0.5% of an ionisation energy), and in none a value changed by over 0.2 eV or only one search found the ion.", "check_in_a_second_code": "Psi4 1.11 repeated ωB97M-V's single points for 56 small molecules drawn at random, from its own first guess and with no search for the electronic state. Of 99 adiabatic ionisation energies and affinities, 88 agree within 0.02 eV (about 0.2% of an ionisation energy, or 1% of an affinity), and 9 differ by over 0.1 eV. In 8 of those Psi4's total energies are the higher, as they would be if it stopped in a higher state. The median difference is 0.3 meV. ", "doubts": ["Some of these results are doubtful; see the notes after them."], "ionisation": {"vertical_ionisation_energy": {"eV": {"ωB97M-V": 5.9, "PBE0-D3(BJ)": 5.64, "r²SCAN-D4": 5.56, "B2GP-PLYP-D3(BJ)": 5.84, "CCSD(T)": 5.81}, "agreement": "They agree on its sign, and span 0.34 eV (6% of ωB97M-V's).", "of_which_eV": {"spin–orbit": 0.06}}, "adiabatic_ionisation_energy": {"eV": {"ωB97M-V": 5.86, "PBE0-D3(BJ)": 5.63, "r²SCAN-D4": 5.58, "B2GP-PLYP-D3(BJ)": 5.82, "CCSD(T)": 5.77}, "agreement": "They agree on its sign, and span 0.28 eV (5% of ωB97M-V's).", "of_which_eV": {"zero-point": 0.03, "spin–orbit": 0.07}}, "the_ion's_relaxation_from_the_neutral's_structure_in_ωB97M-V_eV": -0.09, "the_orbital_that_is_emptied_in_ωB97M-V": {"percent_on": {"W 6s": 60, "W 5d": 33}, "rms_radius_Å": 2.0, "without_that_electron_it_is_a": "sextet"}}, "attachment": {"vertical_electron_affinity": {"eV": {"ωB97M-V": 0.24, "PBE0-D3(BJ)": 0.62, "r²SCAN-D4": 0.7, "B2GP-PLYP-D3(BJ)": 0.23, "CCSD(T)": 0.54}, "agreement": "They agree on its sign, and span 0.47 eV (196% of ωB97M-V's).", "of_which_eV": {"spin–orbit": -0.02}}, "anion's_vertical_detachment_energy": {"eV": {"ωB97M-V": 0.55, "PBE0-D3(BJ)": 0.77, "r²SCAN-D4": 0.73, "B2GP-PLYP-D3(BJ)": 0.56, "CCSD(T)": 0.88}, "agreement": "They agree on its sign, and span 0.33 eV (60% of ωB97M-V's).", "of_which_eV": {"spin–orbit": 0.01}}, "the_extra_electron's_orbital_in_the_relaxed_anion_in_ωB97M-V": {"percent_on": {"W 5d": 46, "C 2p": 30, "O 2p": 20}, "rms_radius_Å": 1.7, "without_that_electron_it_is_a": "quintet"}}, "breaking": {"a_threshold_is": "The least energy that an electron has to bring, for two parts at rest in their lowest forms. An ion can appear later than that, since no barrier or rate of breaking is calculated, and attachment happens only at the molecule's resonances, which aren't calculated either. A negative threshold means that the step gives out energy. To break a bond into neutrals or an ion pair, an electron usually has to excite the molecule first, which can take several eV more than the energy given. Only the breaks that are listed were calculated, and another, such as one within a ligand or the loss of H2 or HX, may need less.", "breaks": [{"parts": [{"species": "W(NH3)", "name": "amminetungsten", "spins": {"W(NH3)": "quintet", "W(NH3)⁺": "sextet", "W(NH3)⁻": "sextet"}, "in_ωB97M-V_eV": {"adiabatic ionisation energy": 6.09}, "notes": ["W(NH3)⁻ has 1 stretched or broken W–N bond (3.67 Å). Without the long bond, its pieces are W (Hirshfeld charge -0.89) and NH3 (Hirshfeld charge -0.11).", "In the search's def2-SVP, the lowest form with the neutral's bonds is a sextet 0.5 eV higher, which may not be a minimum."]}, {"species": "CO", "name": "carbon monoxide", "spins": {"CO": "singlet", "CO⁺": "doublet"}, "in_ωB97M-V_eV": {"adiabatic ionisation energy": 14.21}, "notes": ["No form of CO⁻ was found that holds its electron and lies less than 1 eV above CO, in ωB97X-D3(BJ) and without zero-point energy."]}], "thresholds": [{"bond dissociation energy at 0 K": "W(CO)(NH3) → W(NH3) + CO", "eV": {"ωB97M-V": 1.44, "PBE0-D3(BJ)": 1.8, "r²SCAN-D4": 1.91, "B2GP-PLYP-D3(BJ)": 1.64, "CCSD(T)": 1.38}, "agreement": "They agree on its sign, and span 0.53 eV (37% of ωB97M-V's).", "of_which_eV": {"zero-point": -0.06, "spin–orbit": -0.13}}, {"dissociative ionisation": "e⁻ + W(CO)(NH3) → W(NH3)⁺ + CO + 2 e⁻", "eV": {"ωB97M-V": 7.53, "PBE0-D3(BJ)": 7.55, "r²SCAN-D4": 7.57, "B2GP-PLYP-D3(BJ)": 7.64, "CCSD(T)": 7.44}, "agreement": "They agree on its sign, and span 0.20 eV (3% of ωB97M-V's).", "of_which_eV": {"zero-point": -0.04, "spin–orbit": 0.08}}, {"dissociative ionisation": "e⁻ + W(CO)(NH3) → W(NH3) + CO⁺ + 2 e⁻", "eV": {"ωB97M-V": 15.66, "PBE0-D3(BJ)": 15.78, "r²SCAN-D4": 15.75, "B2GP-PLYP-D3(BJ)": 15.66, "CCSD(T)": 15.38}, "agreement": "They agree on its sign, and span 0.40 eV (3% of ωB97M-V's).", "of_which_eV": {"zero-point": -0.06, "spin–orbit": -0.13}}, {"of_which_eV": {"zero-point": -0.14}}, {"eV": {"ωB97M-V": 15.55, "PBE0-D3(BJ)": 15.52, "r²SCAN-D4": 15.44, "B2GP-PLYP-D3(BJ)": 15.62, "CCSD(T)": 15.13}, "of_which_eV": {"zero-point": -0.13}}]}, {"parts": [{"species": "W(CO)", "name": "carbonyltungsten", "spins": {"W(CO)": "quintet"}, "notes": ["Its ions weren't calculated here."]}, {"species": "NH3", "name": "ammonia", "spins": {"NH3": "singlet", "NH3⁺": "doublet"}, "in_ωB97M-V_eV": {"adiabatic ionisation energy": 10.12}, "notes": ["No form of NH3⁻ was found that holds its electron and lies less than 1 eV above NH3, in ωB97X-D3(BJ) and without zero-point energy."]}], "thresholds": [{"bond dissociation energy at 0 K": "W(CO)(NH3) → W(CO) + NH3", "eV": {"ωB97M-V": 1.65, "PBE0-D3(BJ)": 1.21, "r²SCAN-D4": 1.06, "B2GP-PLYP-D3(BJ)": 1.57, "CCSD(T)": 1.44}, "agreement": "They agree on its sign, and span 0.59 eV (36% of ωB97M-V's).", "of_which_eV": {"zero-point": -0.09, "spin–orbit": -0.04}}, {"dissociative ionisation": "e⁻ + W(CO)(NH3) → W(CO) + NH3⁺ + 2 e⁻", "eV": {"ωB97M-V": 11.77, "PBE0-D3(BJ)": 11.23, "r²SCAN-D4": 10.99, "B2GP-PLYP-D3(BJ)": 11.62, "CCSD(T)": 11.57}, "agreement": "They agree on its sign, and span 0.78 eV (7% of ωB97M-V's).", "of_which_eV": {"zero-point": -0.14, "spin–orbit": -0.04}}]}], "notes": ["Some or all of the channels that give an ion of W(CO) are missing here, and they may need much less than those given."]}, "structures": [{"species": "W(CO)(NH3)", "spin": "quintet", "⟨S²⟩_in_ωB97M-V": 6.04, "spins_relaxed": ["singlet", "triplet", "quintet"], "electronic_energies_of_other_low_spins_over_this_one_eV": {"triplet": {"ωB97M-V": 0.47, "PBE0-D3(BJ)": 0.32, "r²SCAN-D4": 0.17, "B2GP-PLYP-D3(BJ)": 0.39, "note": "This is a mixture of spins (⟨S²⟩ is 2.32 in ωB97M-V), so the pure triplet's gap may differ much."}}, "starts_relaxed": {"by the learned potential": 58, "by DFT": 16}, "in_ωB97X-D3(BJ)": {"parts": [{"part": "W", "count": 1, "Hirshfeld_charge_e": -0.18, "Hirshfeld_spin": 3.37}, {"part": "CO", "count": 1, "distances_Å": {"W–C": 2.024}, "Hirshfeld_charge_e": -0.1, "Hirshfeld_spin": 0.59}, {"part": "NH3", "count": 1, "distances_Å": {"W–N": 2.222}, "Hirshfeld_charge_e": 0.28, "Hirshfeld_spin": 0.04}], "angles_degrees": {"C–W–N": [180]}, "zero_point_energy_eV": 1.229, "harmonic_wavenumbers_cm⁻¹": "63 64 383 384 393 441 513 513 1196 1633 1633 2055 3444 3558 3558", "atoms_Å": "W 0.000 0.000 0.000; C 0.015 -0.737 -1.886; O 0.024 -1.154 -2.954; N -0.016 0.812 2.069; H 0.118 1.821 2.052; H 0.731 0.392 2.619; H -0.906 0.609 2.521"}}, {"species": "W(CO)(NH3)⁺", "spin": "sextet", "⟨S²⟩_in_ωB97M-V": 8.76, "spins_relaxed": ["doublet", "quartet", "sextet"], "starts_relaxed": {"by the learned potential": 54, "by DFT": 13}, "in_ωB97X-D3(BJ)": {"parts": [{"part": "W", "count": 1, "Hirshfeld_spin": 4.51}, {"part": "CO", "count": 1, "distances_Å": {"W–C": 2.111}, "Hirshfeld_charge_e": 0.14, "Hirshfeld_spin": 0.39}, {"part": "NH3", "count": 1, "distances_Å": {"W–N": 2.241}, "Hirshfeld_charge_e": 0.39, "Hirshfeld_spin": 0.1}], "angles_degrees": {"C–W–N": [180]}, "zero_point_energy_eV": 1.263, "harmonic_wavenumbers_cm⁻¹": "75 76 358 369 370 410 644 644 1350 1658 1658 2217 3455 3542 3542", "atoms_Å": "W 0.000 0.000 0.000; C 0.020 -0.771 -1.965; O 0.030 -1.181 -3.014; N -0.020 0.819 2.086; H 0.092 1.833 2.112; H 0.727 0.438 2.666; H -0.891 0.620 2.579"}}, {"species": "W(CO)(NH3)⁻", "spin": "quartet", "⟨S²⟩_in_ωB97M-V": 4.09, "spins_relaxed": ["doublet", "quartet", "sextet"], "electronic_energies_of_other_low_spins_over_this_one_eV": {"sextet": {"ωB97M-V": 0.33, "PBE0-D3(BJ)": 0.43, "r²SCAN-D4": 0.43, "B2GP-PLYP-D3(BJ)": 0.26}, "doublet": {"ωB97M-V": 0.38, "PBE0-D3(BJ)": 0.32, "r²SCAN-D4": 0.21, "B2GP-PLYP-D3(BJ)": 0.03, "note": "This is a mixture of spins (⟨S²⟩ is 0.95 in ωB97M-V), so the pure doublet's gap may differ much."}}, "starts_relaxed": {"by the learned potential": 54, "by DFT": 13}, "in_ωB97X-D3(BJ)": {"parts": [{"part": "W", "count": 1, "Hirshfeld_charge_e": -0.45, "Hirshfeld_spin": 3.08}, {"part": "CO", "count": 1, "distances_Å": {"W–C": 1.944}, "Hirshfeld_charge_e": -0.5, "Hirshfeld_spin": 0.08}, {"part": "NH3", "count": 1, "distances_Å": {"W–N": 2.276}, "Hirshfeld_charge_e": -0.05, "Hirshfeld_spin": -0.16}], "angles_degrees": {"C–W–N": [179]}, "zero_point_energy_eV": 1.181, "harmonic_wavenumbers_cm⁻¹": "62 80 246 355 396 455 481 547 1072 1586 1605 1815 3358 3488 3499", "atoms_Å": "W 0.000 0.000 0.000; C 0.005 -0.716 -1.807; O 0.006 -1.157 -2.912; N -0.015 0.818 2.124; H 0.207 1.815 2.079; H 0.693 0.345 2.687; H -0.931 0.697 2.557"}}], "notes_on_the_results": {"doubts": ["ωB97M-V is 0.42 eV from CCSD(T) for e⁻ + W(CO)(NH3) → W(NH3)⁻ (as loosely held pieces) + CO⁺ + e⁻, so the main value is unsure.", "In ωB97M-V, W(CO)(NH3)⁻ is a mixture of spins (⟨S²⟩ is 4.09, against 3.75 for a pure quartet), and no energy is corrected for that.", "The triplet of W(CO) lies too close to its quintet to be sure of its spin.", "In ωB97M-V, W(CO)(NH3)⁻ at the neutral's structure is a mixture of spins (⟨S²⟩ is 4.17, against 3.75 for a pure quartet), and no energy is corrected for that.", "In PBE0-D3(BJ) and r²SCAN-D4, W(CO)(NH3) at the anion's structure slid away from the electronic state that it started in.", "In r²SCAN-D4 the adiabatic affinity is above the vertical detachment energy, by up to 0.15 eV in electronic energy, which a method's own lowest structures and states couldn't give. These are single points on ωB97X-D3(BJ)'s, so at least one of the two values is poor there."]}, "run_times": ["search over shapes, conformers and spins, with the learned potential OrbMol-v2, 3 runs (3 to 7 atoms): 16 to 40 s each on 4 vCPUs (AMD EPYC).", "ωB97X-D3(BJ) relaxations of a neutral species, with its vibrations, and its single points in four functionals and with spin–orbit coupling, and its ions at that structure, its Hartree–Fock orbitals and its dipole in small fields, in PySCF, 4 runs (2 to 7 atoms): 21 to 1,984 s each on 4 vCPUs (AMD EPYC).", "CCSD(T) in a quadruple-zeta basis, in PySCF, 10 runs (3 to 7 atoms): 91 to 871 s each on 8 vCPUs (AMD EPYC, Intel Xeon).", "search over the ions' shapes, conformers and spins, with the learned potential OrbMol-v2, 3 runs (4 to 7 atoms): 15 to 46 s each on 4 vCPUs (AMD EPYC).", "ωB97X-D3(BJ) relaxations of a cation, with its vibrations, and its single points in four functionals and with spin–orbit coupling, in PySCF, 4 runs (2 to 7 atoms): 26 to 656 s each on 4 vCPUs (AMD EPYC, Intel Xeon).", "ωB97X-D3(BJ) relaxations of an anion, with its vibrations, and its single points in four functionals and with spin–orbit coupling, in PySCF, 2 runs (5 to 7 atoms): 305 to 1,956 s each on 4 vCPUs (AMD EPYC).", "CCSD(T) in a quadruple-zeta basis, in PySCF, 4 runs (2 to 4 atoms): 7 to 11 s each on 4 vCPUs (AMD EPYC).", "ωB97X-D3(BJ) relaxations of an anion, in PySCF, 2 runs (2 to 4 atoms): 14 to 21 s each on 4 vCPUs (AMD EPYC).", "ωB97X-D3(BJ) relaxations of a neutral species, with its vibrations, and its single points in four functionals and with spin–orbit coupling, in PySCF (3 atoms): 781 s on 4 vCPUs (AMD EPYC)."]}